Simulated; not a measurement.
{"series": "Displacing Sb, bonded to 6 Te, in Sb2Te3 (tetradymite structure)", "what_changes": "the kick's direction (indexed in hexagonal axes)", "about": "These values are gathered from the members' own records, and the series may have further members that aren't given here. A pair of members is compared in the methods that have both. The methods disagree on it if two put it in opposite orders, each by more than any stated margin, and it's otherwise too close to tell if one is within that margin. Signs are counted likewise. A percentage is null where the mean size is within the margin. Agreement between methods doesn't show that they're right.", "quantities": [{"quantity": "the threshold displacement energy for any lasting damage, in eV", "methods_and_checks": ["Molecular dynamics in r²SCAN, in VASP, from rest, in cells of about 140 to 200 atoms. The damage may be among any of the crystal's elements, and not only the struck one. In crystals of this sort these thresholds haven't been checked against measurements. In oxides, the same method's least thresholds for O came out 60% and 72% under two measured ones."], "members": [{"member": "about 3° off [0 0 0 1], 53° from pointing at a bonded neighbour", "note": "This is the bulk crystal, in which the next layer stops an atom that would leave a monolayer. At 4.38 eV an atom ends 0.86 bonds from its own site, close to where that site would count as empty or not, so the threshold for a vacancy may rest on our choice of that limit.", "r²SCAN": 4.19}, {"member": "about 3° off [0 0 0 −1], 49° from pointing at a bonded neighbour", "note": "In this direction the damage was watched three times as long as in others, since that of one kick had healed, or seemed to change, after the usual time. This is the bulk crystal, in which the next layer stops an atom that would leave a monolayer. At 6.31 eV an atom ends 0.83 bonds from its own site, close to where that site would count as empty or not, so the threshold for a vacancy may rest on our choice of that limit.", "r²SCAN": 6.04}, {"member": "about 3° off [1 1 −2 0], 43° from pointing at a bonded neighbour", "note": "This is the bulk crystal, in which the next layer stops an atom that would leave a monolayer. At 7.57 eV an atom ends 0.86 bonds from its own site, close to where that site would count as empty or not, so the threshold for a vacancy may rest on our choice of that limit.", "r²SCAN": 7.24}, {"member": "about 3° off [1 0 −1 0], 42° from pointing at a bonded neighbour", "note": "This is the bulk crystal, in which the next layer stops an atom that would leave a monolayer. At 9.95 eV an atom ends 0.86 bonds from its own site, close to where that site would count as empty or not, so the threshold for a vacancy may rest on our choice of that limit.", "r²SCAN": 9.52}, {"member": "about 3° off the line of one of its bonds, towards that neighbour, 3° from pointing at a bonded neighbour", "note": "The site that is emptied is one of Te. In this direction the damage was watched three times as long as in others, since that of one kick had healed, or seemed to change, after the usual time. This is the bulk crystal, in which the next layer stops an atom that would leave a monolayer.", "r²SCAN": 21.6}, {"member": "about 3° off the line of one of its bonds, away from that neighbour, 3° from pointing at a bonded neighbour", "note": "The site that is emptied is one of Te. This is the bulk crystal, in which the next layer stops an atom that would leave a monolayer.", "r²SCAN": 21.6}, {"member": "random direction 1, along [−0.49 −0.51 1 −0.26], 24° from pointing at a bonded neighbour", "note": "This is the bulk crystal, in which the next layer stops an atom that would leave a monolayer. At 13.1 eV one of the 2 sites that count as empty has its own atom only 0.90 bonds away, so there may be one vacancy fewer.", "r²SCAN": 12.5}, {"member": "random direction 2, along [−1 0.13 0.87 0.07], 18° from pointing at a bonded neighbour", "note": "This is the bulk crystal, in which the next layer stops an atom that would leave a monolayer.", "r²SCAN": 31.1}, {"member": "random direction 3, along [−1 0.39 0.61 0.14], 19° from pointing at a bonded neighbour", "note": "In this direction the damage was watched three times as long as in others, since that of one kick had healed, or seemed to change, after the usual time. This is the bulk crystal, in which the next layer stops an atom that would leave a monolayer. At 17.2 eV an atom ends 0.84 bonds from its own site, close to where that site would count as empty or not, so the threshold for a vacancy may rest on our choice of that limit.", "r²SCAN": 16.4}, {"member": "random direction 4, along [−0.38 −0.62 1 0.15], 31° from pointing at a bonded neighbour", "note": "This is the bulk crystal, in which the next layer stops an atom that would leave a monolayer. At 7.57 eV an atom ends 0.86 bonds from its own site, close to where that site would count as empty or not, so the threshold for a vacancy may rest on our choice of that limit.", "r²SCAN": 7.24}, {"member": "random direction 5, along [−0.07 1 −0.93 −0.04], 44° from pointing at a bonded neighbour", "note": "In this direction the damage was watched three times as long as in others, since that of one kick had healed, or seemed to change, after the usual time. This is the bulk crystal, in which the next layer stops an atom that would leave a monolayer.", "r²SCAN": 8.69}, {"member": "random direction 6, along [−0.84 1 −0.16 −0.28], 14° from pointing at a bonded neighbour", "note": "This is the bulk crystal, in which the next layer stops an atom that would leave a monolayer. At 10.9 eV an atom ends 0.86 bonds from its own site, close to where that site would count as empty or not, so the threshold for a vacancy may rest on our choice of that limit.", "r²SCAN": 10.4}]}, {"quantity": "the threshold displacement energy for a vacancy and an interstitial, in eV", "methods_and_checks": ["Molecular dynamics in r²SCAN, in VASP, from rest, in cells of about 140 to 200 atoms. The damage may be among any of the crystal's elements, and not only the struck one. In crystals of this sort these thresholds haven't been checked against measurements. In oxides, the same method's least thresholds for O came out 60% and 72% under two measured ones."], "members": [{"member": "about 3° off [0 0 0 1], 53° from pointing at a bonded neighbour", "note": "This is the bulk crystal, in which the next layer stops an atom that would leave a monolayer. At 4.38 eV an atom ends 0.86 bonds from its own site, close to where that site would count as empty or not, so the threshold for a vacancy may rest on our choice of that limit.", "r²SCAN": 4.19}, {"member": "about 3° off [0 0 0 −1], 49° from pointing at a bonded neighbour", "note": "In this direction the damage was watched three times as long as in others, since that of one kick had healed, or seemed to change, after the usual time. This is the bulk crystal, in which the next layer stops an atom that would leave a monolayer. At 6.31 eV an atom ends 0.83 bonds from its own site, close to where that site would count as empty or not, so the threshold for a vacancy may rest on our choice of that limit.", "r²SCAN": 6.04}, {"member": "about 3° off [1 1 −2 0], 43° from pointing at a bonded neighbour", "note": "This is the bulk crystal, in which the next layer stops an atom that would leave a monolayer. At 7.57 eV an atom ends 0.86 bonds from its own site, close to where that site would count as empty or not, so the threshold for a vacancy may rest on our choice of that limit.", "r²SCAN": 7.24}, {"member": "about 3° off [1 0 −1 0], 42° from pointing at a bonded neighbour", "note": "This is the bulk crystal, in which the next layer stops an atom that would leave a monolayer. At 9.95 eV an atom ends 0.86 bonds from its own site, close to where that site would count as empty or not, so the threshold for a vacancy may rest on our choice of that limit.", "r²SCAN": 9.52}, {"member": "about 3° off the line of one of its bonds, towards that neighbour, 3° from pointing at a bonded neighbour", "note": "The site that is emptied is one of Te. In this direction the damage was watched three times as long as in others, since that of one kick had healed, or seemed to change, after the usual time. This is the bulk crystal, in which the next layer stops an atom that would leave a monolayer.", "r²SCAN": 21.6}, {"member": "about 3° off the line of one of its bonds, away from that neighbour, 3° from pointing at a bonded neighbour", "note": "The site that is emptied is one of Te. This is the bulk crystal, in which the next layer stops an atom that would leave a monolayer.", "r²SCAN": 21.6}, {"member": "random direction 1, along [−0.49 −0.51 1 −0.26], 24° from pointing at a bonded neighbour", "note": "This is the bulk crystal, in which the next layer stops an atom that would leave a monolayer. At 13.1 eV one of the 2 sites that count as empty has its own atom only 0.90 bonds away, so there may be one vacancy fewer.", "r²SCAN": 12.5}, {"member": "random direction 2, along [−1 0.13 0.87 0.07], 18° from pointing at a bonded neighbour", "note": "This is the bulk crystal, in which the next layer stops an atom that would leave a monolayer.", "r²SCAN": 31.1}, {"member": "random direction 3, along [−1 0.39 0.61 0.14], 19° from pointing at a bonded neighbour", "note": "In this direction the damage was watched three times as long as in others, since that of one kick had healed, or seemed to change, after the usual time. This is the bulk crystal, in which the next layer stops an atom that would leave a monolayer. At 17.2 eV an atom ends 0.84 bonds from its own site, close to where that site would count as empty or not, so the threshold for a vacancy may rest on our choice of that limit.", "r²SCAN": 16.4}, {"member": "random direction 4, along [−0.38 −0.62 1 0.15], 31° from pointing at a bonded neighbour", "note": "This is the bulk crystal, in which the next layer stops an atom that would leave a monolayer. At 7.57 eV an atom ends 0.86 bonds from its own site, close to where that site would count as empty or not, so the threshold for a vacancy may rest on our choice of that limit.", "r²SCAN": 7.24}, {"member": "random direction 5, along [−0.07 1 −0.93 −0.04], 44° from pointing at a bonded neighbour", "note": "In this direction the damage was watched three times as long as in others, since that of one kick had healed, or seemed to change, after the usual time. This is the bulk crystal, in which the next layer stops an atom that would leave a monolayer.", "r²SCAN": 18.0}, {"member": "random direction 6, along [−0.84 1 −0.16 −0.28], 14° from pointing at a bonded neighbour", "note": "This is the bulk crystal, in which the next layer stops an atom that would leave a monolayer. At 10.9 eV an atom ends 0.86 bonds from its own site, close to where that site would count as empty or not, so the threshold for a vacancy may rest on our choice of that limit.", "r²SCAN": 10.4}]}, {"quantity": "the energy stored in the relaxed damage that the weakest damaging kick leaves, in eV", "methods_and_checks": ["Single points in VASP, without spin, on the damage that r²SCAN's molecular dynamics left, relaxed in r²SCAN. The members' damage may be of different kinds. These energies haven't been checked against measurements."], "members": [{"member": "about 3° off [0 0 0 1], 53° from pointing at a bonded neighbour", "note": "This is the bulk crystal, in which the next layer stops an atom that would leave a monolayer. At 4.38 eV an atom ends 0.86 bonds from its own site, close to where that site would count as empty or not, so the threshold for a vacancy may rest on our choice of that limit.", "r²SCAN": 1.1, "PBEsol": 0.98, "RPBE": 1.12, "HSE06": 0.96}, {"member": "about 3° off [0 0 0 −1], 49° from pointing at a bonded neighbour", "note": "In this direction the damage was watched three times as long as in others, since that of one kick had healed, or seemed to change, after the usual time. This is the bulk crystal, in which the next layer stops an atom that would leave a monolayer. At 6.31 eV an atom ends 0.83 bonds from its own site, close to where that site would count as empty or not, so the threshold for a vacancy may rest on our choice of that limit.", "r²SCAN": 2.77, "PBEsol": 2.72, "RPBE": 2.77, "HSE06": 2.5}, {"member": "about 3° off [1 1 −2 0], 43° from pointing at a bonded neighbour", "note": "This is the bulk crystal, in which the next layer stops an atom that would leave a monolayer. At 7.57 eV an atom ends 0.86 bonds from its own site, close to where that site would count as empty or not, so the threshold for a vacancy may rest on our choice of that limit.", "r²SCAN": 2.3, "PBEsol": 2.16, "RPBE": 2.3, "HSE06": 2.06}, {"member": "about 3° off [1 0 −1 0], 42° from pointing at a bonded neighbour", "note": "This is the bulk crystal, in which the next layer stops an atom that would leave a monolayer. At 9.95 eV an atom ends 0.86 bonds from its own site, close to where that site would count as empty or not, so the threshold for a vacancy may rest on our choice of that limit.", "r²SCAN": 1.12, "PBEsol": 1.01, "RPBE": 1.15, "HSE06": 0.98}, {"member": "about 3° off the line of one of its bonds, towards that neighbour, 3° from pointing at a bonded neighbour", "note": "The site that is emptied is one of Te. In this direction the damage was watched three times as long as in others, since that of one kick had healed, or seemed to change, after the usual time. This is the bulk crystal, in which the next layer stops an atom that would leave a monolayer.", "r²SCAN": 3.38, "PBEsol": 2.86, "RPBE": 3.27, "HSE06": 2.99}, {"member": "about 3° off the line of one of its bonds, away from that neighbour, 3° from pointing at a bonded neighbour", "note": "The site that is emptied is one of Te. This is the bulk crystal, in which the next layer stops an atom that would leave a monolayer.", "r²SCAN": 3.05, "PBEsol": 2.55, "RPBE": 2.88, "HSE06": 2.67}, {"member": "random direction 1, along [−0.49 −0.51 1 −0.26], 24° from pointing at a bonded neighbour", "note": "This is the bulk crystal, in which the next layer stops an atom that would leave a monolayer. At 13.1 eV one of the 2 sites that count as empty has its own atom only 0.90 bonds away, so there may be one vacancy fewer.", "r²SCAN": 2.92, "PBEsol": 2.79, "RPBE": 3.04, "HSE06": 2.52}, {"member": "random direction 2, along [−1 0.13 0.87 0.07], 18° from pointing at a bonded neighbour", "note": "This is the bulk crystal, in which the next layer stops an atom that would leave a monolayer.", "r²SCAN": 3.13, "PBEsol": 2.86, "RPBE": 3.08, "HSE06": 2.93}, {"member": "random direction 3, along [−1 0.39 0.61 0.14], 19° from pointing at a bonded neighbour", "note": "In this direction the damage was watched three times as long as in others, since that of one kick had healed, or seemed to change, after the usual time. This is the bulk crystal, in which the next layer stops an atom that would leave a monolayer. At 17.2 eV an atom ends 0.84 bonds from its own site, close to where that site would count as empty or not, so the threshold for a vacancy may rest on our choice of that limit.", "r²SCAN": 2.26, "PBEsol": 2.12, "RPBE": 2.26, "HSE06": 2.03}, {"member": "random direction 4, along [−0.38 −0.62 1 0.15], 31° from pointing at a bonded neighbour", "note": "This is the bulk crystal, in which the next layer stops an atom that would leave a monolayer. At 7.57 eV an atom ends 0.86 bonds from its own site, close to where that site would count as empty or not, so the threshold for a vacancy may rest on our choice of that limit.", "r²SCAN": 1.1, "PBEsol": 0.99, "RPBE": 1.13, "HSE06": 0.97}, {"member": "random direction 5, along [−0.07 1 −0.93 −0.04], 44° from pointing at a bonded neighbour", "note": "In this direction the damage was watched three times as long as in others, since that of one kick had healed, or seemed to change, after the usual time. This is the bulk crystal, in which the next layer stops an atom that would leave a monolayer.", "r²SCAN": 0.99, "PBEsol": 0.87, "RPBE": 0.89, "HSE06": 1.0}, {"member": "random direction 6, along [−0.84 1 −0.16 −0.28], 14° from pointing at a bonded neighbour", "note": "This is the bulk crystal, in which the next layer stops an atom that would leave a monolayer. At 10.9 eV an atom ends 0.86 bonds from its own site, close to where that site would count as empty or not, so the threshold for a vacancy may rest on our choice of that limit.", "r²SCAN": 1.11, "PBEsol": 0.99, "RPBE": 1.13, "HSE06": 0.97}], "agreement": {"margin": 0.2, "all methods": {"on_each_member's_sign": {"agree": 12, "disagree": 0}, "on_each_pair's_order": {"agree": 46, "disagree": 0, "too_close_to_tell": 20}}, "PBEsol against r²SCAN": {"on_each_member's_sign": {"agree": 12, "disagree": 0}, "on_each_pair's_order": {"agree": 46, "disagree": 0, "too_close_to_tell": 20}, "mean_difference": -0.194, "mean_absolute_difference_as_percent_of_the_mean_size": 9.2, "mean_absolute_difference_in_changes_between_members_as_percent_of_their_mean_size": 13.8}, "RPBE against r²SCAN": {"on_each_member's_sign": {"agree": 12, "disagree": 0}, "on_each_pair's_order": {"agree": 49, "disagree": 0, "too_close_to_tell": 17}, "mean_difference": -0.0175, "mean_absolute_difference_as_percent_of_the_mean_size": 2.6, "mean_absolute_difference_in_changes_between_members_as_percent_of_their_mean_size": 8.0}, "HSE06 against r²SCAN": {"on_each_member's_sign": {"agree": 12, "disagree": 0}, "on_each_pair's_order": {"agree": 50, "disagree": 0, "too_close_to_tell": 16}, "mean_difference": -0.221, "mean_absolute_difference_as_percent_of_the_mean_size": 10.6, "mean_absolute_difference_in_changes_between_members_as_percent_of_their_mean_size": 13.2}}}]}